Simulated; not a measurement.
{"material": "amorphous SiO₂/largely crystalline HfO₂ with an oxide layer of 75% Al and 25% Po", "family": "dipole layers between amorphous silica and largely crystalline hafnia", "design": {"dopant": "Po", "codopant": "Al", "share": 75}, "added_cations_1e14_per_cm2": {"Al": 5.44, "Po": 1.81}, "method": "Learned potentials made this structure. NEP89 quenched the two films, and PET-MAD relaxed them, and then, with every mass set to 25 u, melted the middle of the stack at 5000 K, held it at 3200 K for 4.5 ps, cooled it to 1400 K in 9 ps and then to 100 K, and relaxed it. r²SCAN at 500 eV (PAW, Γ point, dipole correction) then relaxed it for up to 12 steps, towards 0.12 eV/Å. Atoms tagged 0 stayed where the potentials put them, and those tagged 2 moved as one body. The undoped stacks' and crystalline oxides' values were calculated beforehand in the DFT code, with the same PAW files. A threshold shift is the vacuum step of a blank, which is the same stack with a layer of HfO₂, less this stack's.", "check_against_measurements": "This method missed its check: for six elements, differences between mean shifts were 0.32 V off, where 0.25 was allowed and predicting no change gives 0.44. That supports a large change's direction, and not its size. The other quantities are unchecked. Measured with Al alone, in other stacks: +40 mV for each 10¹⁴/cm² (Suarez-Segovia et al., IEEE Electron Device Letters), and +0.12 V for 0.56 nm of its oxide (Zheng et al., IEEE Transactions on Electron Devices, 2022). No measured shift was compared for Po.", "limits": "There is no silicon channel, gate metal or fixed charge, and the layer was put at the interface by hand. The potentials have no explicit long-range electrostatics. PET-MAD's energies favour large dipoles more than r²SCAN's do, so it probably exaggerates differences between layers. The slab's free faces can set its gap. The melt's height is fixed by an assumed volume for each oxide, which the added thickness mostly repeats.", "note": "This is one small glass. Its step scatters from glass to glass by 0.6 to 1.2 V, depending on the layer, so only the mean of many is a prediction. A state's shares are as the DFT code divides it among the atoms, and another division would give other shares.", "zero_of_the_shifts": "The blank only adds HfO₂ to HfO₂, which should shift nothing, yet its vacuum step lies 0.26 ± 0.05 V from that of the stack with no layer, for an unknown cause. So the zero of these shifts is unsure by about that much, and those from the blank were mostly more negative than the measured ones.", "threshold_shift_of_all_cells_V": {"mean": -0.368, "standard_error": 0.079, "cells": 126, "mean_from_the_stack_with_no_layer": -0.106}, "r2SCAN": {"vacuum_step_hafnia_less_silica_eV": 0.872, "slab_gap_eV": 1.207, "highest_filled_state_shares": {"Si": 0.0, "O": 0.95, "Hf": 0.05, "Al": 0.0, "Po": 0.0}, "lowest_empty_state_shares": {"Si": 0.03, "O": 0.47, "Hf": 0.01, "Al": 0.01, "Po": 0.49}, "threshold_shift_V": -2.276, "largest_force_left_eV_per_angstrom": 0.08, "dopants": {"Al": {"effective_coordination_number": 4.14, "oxygen_bond_angstrom": 1.792, "share_of_its_oxygens_on_Si": 0.23, "share_of_its_oxygens_on_Hf": 0.68}, "Po": {"effective_coordination_number": 3.24, "oxygen_bond_angstrom": 2.043, "share_of_its_oxygens_on_Si": 0.43, "share_of_its_oxygens_on_Hf": 0.29}}, "Si_O_Si_bridges": 43, "oxygens_on_one_Si": 10, "O_O_bonds": 0}, "structure_from_the_learned_potentials": {"cell_angstrom": [10.5, 10.5, 29.0], "elements": "Si O Si O O Si Si O Si O O O O Si O Si O O O O Si O Si O O Si Si Si O O O O Si O O Si O O O Si O O O Si O Si O O O O O O O Si Si O O O O O O O Si Si Si O Si O O Si O O O Hf O O O Hf Hf O Hf O O O O O O O O O O Hf O O O Hf O O O Hf O O O O O Hf O O O Hf O Hf O Hf Hf O Hf O O O O O Hf Hf O Hf Hf O O O Hf O Hf Hf O O Hf O O O Hf O Hf Hf Al O Al Al O Al O Al O O Po O O O Al Po O O O O O", "tags": "000011000110111111111010000111101010110101001101010011001110000000001100122111212212122122211111112122112221221221221211122211112212211221222111111111111111111111111", "positions_angstrom": [[4.75, 7.036, 8.75], [2.42, 5.132, 6.004], [0.911, 1.338, 6.268], [9.968, 1.146, 5.5], [8.401, 0.504, 12.156], [7.468, 5.783, 9.404], [4.015, 5.354, 6.381], [6.361, 6.863, 8.96], [9.177, 10.267, 5.932], [10.25, 8.451, 9.792], [5.882, 10.499, 11.803], [8.077, 5.046, 8.102], [2.758, 4.47, 13.14], [4.432, 0.423, 11.246], [6.858, 4.815, 10.54], [9.031, 7.983, 10.744], [2.654, 6.975, 11.96], [0.081, 5.277, 12.567], [4.566, 0.791, 9.646], [2.204, 8.55, 9.669], [1.504, 4.689, 9.505], [4.184, 5.686, 7.99], [3.137, 8.142, 10.936], [8.884, 2.545, 8.214], [4.571, 6.675, 5.593], [6.017, 2.934, 6.356], [1.333, 4.062, 6.597], [7.347, 0.018, 11.055], [3.609, 5.414, 16.612], [6.813, 9.567, 17.946], [3.532, 9.583, 11.55], [9.097, 10.41, 7.572], [10.45, 3.793, 11.937], [2.568, 8.235, 5.612], [2.761, 4.737, 10.507], [8.727, 3.839, 7.241], [3.794, 7.731, 15.028], [7.126, 1.03, 9.789], [7.56, 3.459, 6.152], [10.1, 6.656, 13.363], [10.188, 4.301, 6.604], [6.795, 6.924, 12.376], [1.618, 2.688, 5.762], [0.97, 7.788, 8.965], [1.068, 6.193, 9.13], [8.386, 1.808, 13.139], [4.386, 8.223, 7.689], [9.074, 3.022, 12.216], [6.209, 0.022, 7.608], [9.914, 0.853, 10.024], [0.701, 8.116, 7.43], [10.209, 9.089, 5.412], [0.292, 3.908, 10.318], [3.239, 5.405, 11.942], [6.171, 10.5, 5.978], [0.667, 1.459, 7.868], [8.678, 6.542, 10.151], [4.821, 5.323, 12.02], [4.374, 7.417, 10.237], [5.818, 1.536, 5.517], [7.659, 10.104, 5.402], [1.819, 3.884, 8.119], [4.148, 8.184, 6.066], [5.887, 1.155, 8.718], [1.2, 8.951, 6.126], [4.926, 4.071, 5.964], [9.696, 1.158, 8.458], [5.078, 9.391, 5.477], [7.103, 4.438, 13.146], [6.442, 5.37, 12.034], [1.77, 10.483, 6.138], [5.759, 2.565, 7.927], [0.896, 2.831, 15.586], [4.256, 2.504, 23.173], [0.255, 9.508, 21.585], [6.336, 5.702, 17.581], [1.2, 4.357, 19.784], [2.403, 9.524, 19.383], [6.922, 7.754, 22.07], [1.834, 7.692, 19.994], [4.258, 6.003, 23.172], [3.112, 0.755, 23.595], [6.902, 1.89, 13.766], [5.555, 7.753, 23.543], [1.389, 10.31, 15.292], [0.258, 6.006, 21.585], [5.506, 9.507, 21.587], [0.241, 1.006, 17.39], [0.303, 4.254, 23.54], [8.032, 2.504, 21.782], [8.034, 6.005, 21.78], [2.586, 4.457, 18.276], [6.784, 7.752, 19.972], [1.147, 2.621, 12.35], [4.333, 7.973, 17.88], [2.895, 7.357, 16.733], [8.966, 6.271, 14.389], [1.433, 0.696, 19.902], [8.362, 4.255, 23.593], [0.282, 6.343, 19.456], [5.503, 2.506, 21.586], [3.114, 7.755, 23.594], [1.5, 6.164, 17.763], [3.552, 2.08, 14.629], [0.252, 2.503, 21.582], [9.507, 2.503, 23.17], [3.111, 4.255, 23.598], [4.117, 10.262, 19.113], [5.553, 4.253, 23.542], [9.51, 9.504, 23.173], [8.822, 0.603, 19.871], [9.507, 6.003, 23.17], [0.306, 0.756, 23.542], [5.686, 6.102, 19.468], [1.671, 4.255, 22.069], [2.784, 9.505, 21.783], [10.264, 1.777, 19.488], [5.506, 6.004, 21.585], [2.762, 2.578, 17.718], [9.572, 7.82, 19.931], [9.236, 2.913, 18.163], [8.364, 0.756, 23.597], [4.258, 9.505, 23.172], [6.921, 0.755, 22.072], [4.021, 5.094, 19.361], [8.268, 9.144, 19.452], [2.292, 1.577, 16.124], [9.268, 5.748, 18.296], [2.781, 2.505, 21.784], [2.785, 6.004, 21.783], [5.881, 1.66, 15.509], [5.554, 0.756, 23.544], [1.67, 0.754, 22.068], [0.212, 9.53, 13.932], [6.815, 8.906, 15.337], [8.033, 9.505, 21.789], [1.672, 7.754, 22.069], [3.574, 1.634, 11.911], [8.364, 7.752, 23.596], [0.305, 7.756, 23.541], [6.92, 4.254, 22.069], [8.344, 4.016, 15.888], [9.533, 2.302, 16.114], [7.954, 4.477, 18.014], [5.277, 5.104, 16.295], [0.718, 7.6, 14.089], [7.713, 5.121, 14.608], [7.923, 9.736, 16.492], [7.835, 9.059, 10.595], [5.076, 9.674, 17.789], [7.688, 1.062, 16.291], [0.202, 9.792, 16.82], [4.7, 0.319, 16.439], [9.25, 9.269, 17.706], [1.314, 1.072, 10.808], [9.586, 7.844, 12.281], [5.675, 3.412, 16.271], [6.138, 6.019, 15.011], [2.881, 2.749, 13.173], [5.669, 7.881, 14.077], [6.954, 4.543, 19.814], [9.511, 1.482, 14.245], [1.673, 9.011, 17.52], [0.859, 10.257, 12.155], [9.444, 9.54, 15.405]]}, "structure_after_r2SCAN": {"cell_angstrom": [10.5, 10.5, 29.0], "elements": "Si O Si O O Si Si O Si O O O O Si O Si O O O O Si O Si O O Si Si Si O O O O Si O O Si O O O Si O O O Si O Si O O O O O O O Si Si O O O O O O O Si Si Si O Si O O Si O O O Hf O O O Hf Hf O Hf O O O O O O O O O O Hf O O O Hf O O O Hf O O O O O Hf O O O Hf O Hf O Hf Hf O Hf O O O O O Hf Hf O Hf Hf O O O Hf O Hf Hf O O Hf O O O Hf O Hf Hf Al O Al Al O Al O Al O O Po O O O Al Po O O O O O", "tags": "000011000110111111111010000111101010110101001101010011001110000000001100122111212212122122211111112122112221221221221211122211112212211221222111111111111111111111111", "positions_angstrom": [[4.75, 7.036, 8.75], [2.42, 5.132, 6.004], [0.911, 1.338, 6.268], [9.968, 1.146, 5.5], [8.394, 0.516, 12.143], [7.47, 5.783, 9.41], [4.015, 5.354, 6.381], [6.361, 6.863, 8.96], [9.177, 10.267, 5.932], [10.265, 8.463, 9.801], [5.876, 10.494, 11.78], [8.077, 5.046, 8.102], [2.732, 4.457, 13.123], [4.426, 0.433, 11.244], [6.866, 4.823, 10.548], [9.026, 7.987, 10.737], [2.655, 6.968, 11.946], [0.081, 5.288, 12.566], [4.562, 0.806, 9.637], [2.217, 8.541, 9.648], [1.484, 4.69, 9.507], [4.184, 5.686, 7.99], [3.134, 8.137, 10.93], [8.884, 2.545, 8.214], [4.571, 6.675, 5.593], [6.017, 2.934, 6.356], [1.333, 4.062, 6.597], [7.346, 0.024, 11.051], [3.613, 5.452, 16.625], [6.782, 9.596, 17.991], [3.516, 9.592, 11.519], [9.097, 10.41, 7.572], [10.44, 3.804, 11.943], [2.568, 8.235, 5.612], [2.751, 4.745, 10.492], [8.727, 3.839, 7.241], [3.791, 7.784, 15.023], [7.129, 1.031, 9.775], [7.56, 3.459, 6.152], [10.086, 6.673, 13.371], [10.188, 4.301, 6.604], [6.756, 6.952, 12.34], [1.618, 2.688, 5.762], [0.97, 7.788, 8.965], [1.061, 6.191, 9.103], [8.396, 1.787, 13.173], [4.386, 8.223, 7.689], [9.083, 3.02, 12.263], [6.209, 0.022, 7.608], [9.928, 0.878, 10.026], [0.701, 8.116, 7.43], [10.209, 9.089, 5.412], [0.27, 3.925, 10.315], [3.232, 5.391, 11.936], [6.171, 10.5, 5.978], [0.667, 1.459, 7.868], [8.693, 6.557, 10.104], [4.81, 5.301, 12.005], [4.377, 7.423, 10.231], [5.818, 1.536, 5.517], [7.659, 10.104, 5.402], [1.819, 3.884, 8.119], [4.148, 8.184, 6.066], [5.887, 1.155, 8.718], [1.2, 8.951, 6.126], [4.926, 4.071, 5.964], [9.696, 1.158, 8.458], [5.078, 9.391, 5.477], [7.089, 4.468, 13.158], [6.434, 5.4, 12.044], [1.77, 10.483, 6.138], [5.759, 2.565, 7.927], [0.914, 2.79, 15.526], [4.224, 2.507, 23.226], [0.224, 9.511, 21.638], [6.349, 5.697, 17.629], [1.176, 4.341, 19.8], [2.376, 9.536, 19.473], [6.89, 7.757, 22.124], [1.815, 7.688, 20.039], [4.227, 6.006, 23.225], [3.081, 0.758, 23.648], [6.91, 1.891, 13.778], [5.523, 7.755, 23.596], [1.418, 10.276, 15.318], [0.226, 6.009, 21.638], [5.474, 9.51, 21.64], [0.287, 1.024, 17.374], [0.271, 4.257, 23.593], [8.0, 2.507, 21.835], [8.002, 6.007, 21.833], [2.582, 4.495, 18.316], [6.761, 7.763, 20.007], [1.144, 2.616, 12.308], [4.322, 8.016, 17.858], [2.876, 7.384, 16.76], [8.941, 6.275, 14.376], [1.393, 0.707, 19.939], [8.33, 4.257, 23.646], [0.27, 6.353, 19.515], [5.472, 2.508, 21.639], [3.082, 7.758, 23.647], [1.503, 6.192, 17.804], [3.553, 2.054, 14.631], [0.221, 2.506, 21.635], [9.476, 2.506, 23.223], [3.08, 4.258, 23.651], [4.076, 10.284, 19.146], [5.522, 4.256, 23.595], [9.479, 9.506, 23.226], [8.842, 0.633, 19.924], [9.475, 6.006, 23.223], [0.274, 0.758, 23.595], [5.718, 6.082, 19.542], [1.639, 4.257, 22.122], [2.752, 9.508, 21.836], [10.266, 1.832, 19.578], [5.475, 6.007, 21.638], [2.763, 2.631, 17.706], [9.547, 7.829, 19.937], [9.245, 2.898, 18.171], [8.333, 0.759, 23.65], [4.226, 9.507, 23.225], [6.889, 0.757, 22.125], [4.026, 5.125, 19.378], [8.245, 9.169, 19.524], [2.307, 1.564, 16.173], [9.291, 5.716, 18.32], [2.75, 2.508, 21.837], [2.753, 6.006, 21.836], [5.9, 1.662, 15.546], [5.522, 0.759, 23.597], [1.639, 0.756, 22.121], [0.189, 9.576, 14.012], [6.769, 9.029, 15.327], [8.001, 9.508, 21.842], [1.641, 7.757, 22.122], [3.546, 1.625, 11.909], [8.332, 7.754, 23.65], [0.273, 7.758, 23.594], [6.888, 4.257, 22.122], [8.373, 4.006, 15.891], [9.564, 2.298, 16.151], [7.965, 4.466, 18.051], [5.283, 5.12, 16.359], [0.697, 7.62, 14.088], [7.708, 5.109, 14.642], [7.901, 9.756, 16.558], [7.842, 9.074, 10.572], [5.044, 9.711, 17.831], [7.706, 1.084, 16.315], [0.19, 9.792, 16.892], [4.671, 0.372, 16.484], [9.228, 9.339, 17.772], [1.292, 1.046, 10.858], [9.561, 7.821, 12.263], [5.692, 3.435, 16.244], [6.158, 6.037, 15.068], [2.868, 2.738, 13.208], [5.664, 7.877, 14.156], [6.984, 4.53, 19.852], [9.528, 1.397, 14.25], [1.658, 9.028, 17.582], [0.862, 10.262, 12.201], [9.431, 9.513, 15.468]]}, "run_times": ["melt and quench of 2 cells with the learned potential PET-MAD, 64 runs (165 atoms): 3,810 to 7,407 s each on 4 vCPUs (AMD EPYC).", "r²SCAN relaxation, 127 runs (165 atoms): 298 to 1,766 s each on 16 vCPUs (AMD EPYC, Intel Xeon).", "HSE06 single point, 4 runs (165 atoms): 636 to 881 s each on 16 vCPUs (AMD EPYC, Intel Xeon)."]}